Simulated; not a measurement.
{"formula": "NaTaO3", "space_group": "Pm-3m", "property": "relaxed structure and formation energy", "method": {"name": "r²SCAN", "program": "dft", "known_error": "On oxides and halides in our tests, it missed measured formation enthalpies by 0.07 eV per atom and volumes by 1% on average. Its competing phases and elements may have used any of our builds. Put on one zero, their energies agreed within 0.13 meV per atom in nine of ten, but about one magnetic run in fifty ended in another state."}, "notes": ["A learned potential took the relaxation's first steps, and DFT finished it. No distortion of lower symmetry was looked for, except any that an order of spins or orbitals brings, so the crystal may be unstable against one.", "The values with spin–orbit coupling rest on a further run, with no atom moved. All the others leave it out.", "The hull is built from a list of measured and predicted phases of these elements, in the same method. Most of those were relaxed by a learned potential and then loosely by DFT, which in a few left the potential's cell as it was.", "In our tests the cohesive energies of 22 transition metals missed by 0.4 eV per atom on average, and a compound carries its elements' errors in proportion.", "The formation energy is relative to bcc Na, bcc Ta and O₂ molecules.", "The gap in r²SCAN is typically 20 to 30% too narrow, by our tests.", "With spin–orbit coupling a gap in r²SCAN is usually too narrow, so it needn't be nearer the real one than the gap without."], "structure": {"cell": {"a": 3.945}, "sites": [["Na", "1a", 0, 0, 0], ["Ta", "1b", 0.5, 0.5, 0.5], ["O", "3c", 0, 0.5, 0.5]], "relaxed_in": "r²SCAN", "before_relaxation": {"source": "a calculated one from the Materials Project", "space_group": "Pm-3m", "cell": {"a": 3.948}, "sites": [["Na", "1a", 0, 0, 0], ["Ta", "1b", 0.5, 0.5, 0.5], ["O", "3c", 0, 0.5, 0.5]]}}, "values": {"formation_energy_eV_per_atom": -2.875, "energy_above_hull_meV_per_atom": 24, "cohesive_energy_eV_per_atom": 6.39, "band_gap_eV": 2.81, "gap_is_direct": false, "least_direct_gap_eV": 3.57, "density_g_per_cm3": 6.82, "volume_Å3_per_atom": 12.27, "magnetic_order": "none", "formation_energy_with_spin_orbit_eV_per_atom": -2.872, "band_gap_with_spin_orbit_eV": 2.65, "least_direct_gap_with_spin_orbit_eV": 3.33, "dimensions_of_bonding": 3, "is_polar": false, "nearest_neighbours_Å": {"Ta–O": 1.97, "Na–O": 2.79}, "neighbours": {"Na": "12 O at 2.79 Å [NaO₁₂ cuboctahedron]", "Ta": "6 O at 1.97 Å [TaO₆ octahedron]", "O": "2 Ta at 1.97 Å (180° apart) and 4 Na at 2.79 Å"}, "shortest_distances_of_other_pairs_Å": {"Na–Ta": 3.42, "Na–Na": 3.94, "Ta–Ta": 3.94}, "lowest_mixture_of_other_formulas": [{"formula": "Na2Ta4O11", "space_group": "R-3c", "share_of_atoms": 0.68, "formation_energy_eV_per_atom": -2.994, "structure_is_from": "the Materials Project"}, {"formula": "Na3TaO4", "space_group": "C2/m", "share_of_atoms": 0.32, "formation_energy_eV_per_atom": -2.521, "structure_is_by_analogy": true}], "energy_above_that_mixture_meV_per_atom": -32}, "measured": ["Measured at 878 K, in space group P4/mbm: a = 5.555 Å and c = 3.934 Å (Darlington and Knight, Acta Crystallographica B, 1999; COD 2002945). That crystal was hot, and may have another form when cold. The relaxed one has no thermal expansion. The relaxed volume is 1.1% larger. The relaxed crystal is more symmetric than the measured one: its cell's shape differs by strains of up to 0.1%, and its atoms are displaced by up to 0.17 Å. The measured crystal has twice as many atoms in its primitive cell.", "Measured on NaTaO3 (perovskite, Pnma): band gap 4.0 eV (approximate).", "Measured on NaTaO3 (orthorhombic, Pnma): band gap 4.1 eV (direct).", "Measured on NaTaO3 (perovskite, Pnma): band gap 4.0 eV (powder, diffuse reflectance).", "Measured on NaTaO3 (perovskite type, Pnma): density 7.119 g/cm³ (X-ray cell volume).", "Measured on NaTaO3 (Pnma): density 7.127 g/cm³ (single crystal).", "Measured on NaTaO3 (orthorhombic perovskite, Pnma): formation enthalpy -1378 kJ/mol (powder, 298 K, oxide melt solution calorimetry with thermochemical cycle).", "Measured on NaTaO3 (orthorhombic perovskite, Pnma): formation enthalpy -1378 kJ/mol, or -2.856 eV/atom (powder, 298 K, oxide melt solution calorimetry with thermochemical cycle).", "Measured: volume 12.15 Å³/atom (diffraction)."], "notes_on_the_results": {"notes": ["Through its 12 O, Na shares faces with 6 Na and 8 Ta, and corners with 12 Na. Through its 6 O, Ta shares faces with 8 Na, and corners with 6 Ta (Ta–O–Ta 180°).", "The crystal lies 24 meV per atom above another structure of this formula, a measured one (COD 2310716) in space group Pnma. That structure has a formation energy of −2.898 eV per atom and 11.7 Å³ per atom, and is listed with 20 atoms in its primitive cell. On its own mesh of k-points, that structure's gap is 3.2 eV in r²SCAN.", "No moments survive from a start with parallel spins.", "The band gap is indirect, from R to Γ. The least direct gap lies at Γ."]}, "run_times": {"relaxation_and_ground_state": ["The learned potential PET-MAD, first guess at the structure, which DFT may not use (5 atoms): 14 s on 4 vCPUs (AMD EPYC).", "r²SCAN single point, 3 runs (5 atoms): from 4 s (128 k-points, spin-polarised) to 5 s (5×5×5 k-mesh) on 4 vCPUs (AMD EPYC), summing to 14 s.", "r²SCAN relaxation (5 atoms, 128 k-points, 4 steps): 5 s on 4 vCPUs (AMD EPYC).", "r²SCAN single point with band energies, 2 runs (5 atoms, 128 k-points): 4 s (bands at 4 k-points) and 5 s (bands at 44 k-points) on 4 vCPUs (AMD EPYC).", "r²SCAN+SOC single point with band energies, 2 runs (5 atoms, 5×5×5 k-mesh): 6 s (bands at 8 k-points) and 6 s (with a search for the band edges over many further k-points) on 4 vCPUs (AMD EPYC).", "Together these used 3.6 vCPU-minutes."]}}